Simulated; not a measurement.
{"formula": "CuMg2WO6", "space_group": "P1", "property": "altermagnetism and spin splitting", "method": {"name": "r²SCAN+U (U = 3 eV on Cu and 3 eV on W)", "program": "dft", "known_error": "Its classing of a given order agreed with a second analysis for all 137 antiferromagnets in our tests, so it is as sure as the calculated order and structure."}, "notes": ["The values leave out spin–orbit coupling.", "The remaining notes are on the crystal's structure and ground state.", "In our tests on ten oxides and oxychlorides of divalent Cu, the gap in r²SCAN with a U missed measured ones by 0.4 eV on average, and was from 1.0 too narrow to 0.4 too wide.", "r²SCAN+U can choose the wrong magnetic order, or give one to a crystal that really has none."], "values": {"is_altermagnet": false, "largest_spin_moment_within_a_sphere_μB": 0.68}, "structure": {"cell": {"a": 5.061, "b": 5.191, "c": 5.613, "alpha": 62.35, "beta": 63.06, "gamma": 61.46}, "sites": [["Cu", "1a", 0, 0, 0], ["Mg", "1a", 0.238, 0.238, 0.2512], ["Mg", "1a", 0.7336, 0.7485, 0.7465], ["W", "1a", 0.5306, 0.5416, 0.3584], ["O", "1a", 0.161, 0.811, 0.5113], ["O", "1a", 0.3425, 0.6289, 0.0563], ["O", "1a", 0.4539, 0.1746, 0.5347], ["O", "1a", 0.6319, 0.935, 0.0615], ["O", "1a", 0.7983, 0.4771, 0.527], ["O", "1a", 0.9107, 0.3664, 0.0629]], "relaxed_in": "r²SCAN+U (U = 3 eV on Cu and 3 eV on W)", "starting_structure": "a calculated one from the Materials Project"}, "ground_state": {"method": "r²SCAN+U", "program": "dft", "energy_above_hull_meV_per_atom": 87, "magnetic_order": "antiferromagnetic"}, "notes_on_the_results": {"notes": ["In the calculated order, spins are parallel out to 5.06 Å, and opposed in all of the Cu–Cu pairs at 5.19 Å and in all at 5.24 Å. The real crystal's pattern can be another.", "It isn't an altermagnet, since a translation takes one spin's atoms to the other's, which makes the two spins' bands the same at every k-point. None of the orders that were searched is one."]}}